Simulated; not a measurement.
{"formula": "C14H16O4Se", "space_group": "C2/c", "property": "spin–orbit splittings at the band edges", "method": {"name": "r²SCAN with spin–orbit coupling", "program": "dft", "known_error": "In our tests on 11 semiconductors with no atom heavier than tellurium, r²SCAN's split-off energies were typically 5% under the measured ones (in Carrier and Wei, arXiv:cond-mat/0403409), while its gaps are usually too narrow, and its spin splittings have had only one test against measurement (Sakano et al., arXiv:1205.3005)."}, "notes": ["The bands, and so the gap, were made self-consistent with spin–orbit coupling, with no atom moved.", "The crystal has an inversion, which with time reversal keeps every level twofold, so no band's spins are split.", "Coordinates of k are in the reciprocal axes of the conventional cell.", "The remaining notes are on the crystal's structure and ground state.", "In a crystal of molecules, the gap in r²SCAN+rVV10 was typically 35 to 45% narrower than by G₀W₀ in our tests."], "values": {"r²SCAN_gap_without_the_coupling_eV": 3.78, "r²SCAN_gap_with_the_coupling_eV": 3.78, "valence_top_at": "zone-boundary point k = (0.5, 0.5, 0)", "conduction_bottom_at": "near k = (0.67, 0, 0.08)", "valence_spin_splitting_meV": 0, "valence_spin_splitting_coefficient_α_eV_Å": 0, "conduction_spin_splitting_meV": 0, "conduction_spin_splitting_coefficient_α_eV_Å": 0}, "structure": {"cell": {"a": 14.76, "b": 8.5, "c": 10.358, "beta": 112.37}, "sites": [["C", "8f", 0.047, 0.1788, 0.0241], ["C", "8f", 0.0469, 0.255, 0.5612], ["C", "8f", 0.0807, 0.2325, 0.6992], ["C", "8f", 0.1005, 0.3516, 0.4925], ["C", "8f", 0.1676, 0.3101, 0.8041], ["C", "8f", 0.1996, 0.4467, 0.7348], ["C", "8f", 0.2032, 0.3923, 0.5963], ["H", "8f", 0.0576, 0.4581, 0.4489], ["H", "8f", 0.1016, 0.2861, 0.4019], ["H", "8f", 0.1501, 0.3509, 0.892], ["H", "8f", 0.1478, 0.4556, 0.2169], ["H", "8f", 0.2276, 0.2255, 0.8479], ["H", "8f", 0.2372, 0.4806, 0.5525], ["H", "8f", 0.2286, 0.013, 0.1942], ["H", "8f", 0.2498, 0.2878, 0.616], ["O", "8f", 0.0865, 0.0957, 0.9509], ["O", "8f", 0.0853, 0.1917, 0.1509], ["Se", "4e", 0, 0.917, 0.25]], "relaxed_in": "r²SCAN+rVV10", "starting_structure": "a measured one from the Crystallography Open Database"}, "ground_state": {"method": "r²SCAN+rVV10", "program": "dft", "energy_above_hull_meV_per_atom": 190, "magnetic_order": "none"}, "notes_on_the_results": {"notes": ["Without the coupling, neither edge is a threefold level that lies clear of the other bands, so no split-off energy is given."]}, "run_times": {"this_property": ["r²SCAN single point, 2 runs (70 atoms): 14 s (18 k-points) and 30 s (72 k-points) on 16 vCPUs (Intel Xeon).", "r²SCAN single point with band energies, 3 runs (70 atoms, 18 k-points): from 23 s (bands at 22 k-points) to 37 s (bands at 60 k-points) on 16 vCPUs (Intel Xeon), summing to 88 s.", "r²SCAN+SOC single point with band energies (70 atoms, 18 k-points, with a search for the band edges over many further k-points): 48 s on 16 vCPUs (Intel Xeon).", "Together these used 48 vCPU-minutes."]}}